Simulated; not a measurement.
{"formula": "Bi3S4", "space_group": "R-3m", "property": "orbital make-up of the electronic states", "method": {"name": "r²SCAN+rVV10, with Löwdin's projections of the states", "program": "our DFT code", "known_error": "In our tests on 61 crystals, our DFT code and VASP agreed within 0.05 eV on a centre and 1 point on a share nine times in ten, but another choice of orbitals often changes a share by 10 to 60% of itself, and typically moves a centre by 0.1 eV, or by 0.3 for an early metal's d and 0.7 for a metal's p."}, "notes": ["Our DFT code projects the states on free atoms' orbitals, made orthogonal by Löwdin's method, and our own script averages over energy, so counts and shares are approximate.", "A shell's centre is the mean energy of the middle 80% of its filled states, over all its element's atoms, and its marks are the means around their 10% and 90% points. Its count includes its share of the bonds, so a formally empty shell has one too.", "Energies are from the Fermi level, and states are counted down to −17 eV. A shell may have gaps between its marks, so its centre is a mean and needn't be a level. Weight in a distant band can pull a mark far out, and the centre too.", "Densities of states are of both spins, and are converged to about 5%, except beside narrow peaks and in dips. Those at the Fermi level are averaged over about 0.1 eV, so beside a steep edge they take in its tail.", "The rest of the states lies in shells that aren't named, such as most elements' outer s, or in no orbital, as between the atoms.", "These states are calculated without spin–orbit coupling, which would split Bi 6p."], "structure": {"cell": {"a": 4.179, "c": 36.36}, "sites": [["Bi", "3a", 0, 0, 0], ["Bi", "6c", 0, 0, 0.4282], ["S", "6c", 0, 0, 0.1298], ["S", "6c", 0, 0, 0.291]], "relaxed_in": "r²SCAN+rVV10", "starting_structure": "a calculated one from the Alexandria database"}, "values": {"filled_shells": {"Bi 6s": {"electrons_per_atom": 2.0, "centre_eV": -11.51, "lower_mark_eV": -14.9, "upper_mark_eV": -5.0}, "Bi 6p": {"electrons_per_atom": 2.3, "centre_eV": null, "lower_mark_eV": null, "upper_mark_eV": -1.5}, "S 3p": {"electrons_per_atom": 4.6, "centre_eV": -3.98, "lower_mark_eV": -6.8, "upper_mark_eV": -2.2}}, "states_at_the_fermi_level_per_eV_per_atom": 0.32, "mean_states_per_eV_per_atom_in_ranges_from_the_fermi_level": {"−1.5 to 0 eV": 0.095, "−0.3 to 0 eV": 0.33, "0 to 0.3 eV": 0.31, "0 to 1.5 eV": 0.54}, "shares_at_the_fermi_level_percent": {"Bi 6p": 65, "S 3p": 19, "Bi 6s": 1, "the rest": 14}, "states_at_the_fermi_level_per_eV_per_atom_of_its_element": {"Bi 6s": 0.01, "Bi 6p": 0.49, "S 3p": 0.11}}, "ground_state": {"method": "r²SCAN+rVV10", "program": "our DFT code", "energy_above_hull_meV_per_atom": 113, "magnetic_order": "none"}, "notes_on_the_results": {"notes": ["Part of Bi 6p lies far down, among the s bands, which pull its lower mark down to −12.6 eV, and can pull its centre too, which comes out at −5.29 eV, so neither is given as a value.", "Within 1.5 eV of the Fermi level the density of states, per eV and atom and averaged over about 0.1 eV, is highest (0.87) at the upper end of that range. Unaveraged, it is under 0.002, as in a gap or a very light band, from about −1.60 to −1.25 eV."]}, "run_times": {"this_property": ["Our DFT code, r²SCAN+rVV10 single point with density of states (7 atoms, 10×10×10 k-mesh, 18×18×18 k-mesh for the density of states): 31 s on 16 vCPUs (AMD EPYC)."]}}